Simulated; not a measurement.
{"formula": "Mn2Rh9Zn", "space_group": "P4/mmm", "property": "magnetocrystalline anisotropy and orbital moments", "method": {"name": "r²SCAN with spin–orbit coupling, in the projected form, by second variation, summed by tetrahedra", "program": "dft", "known_error": "On 20 ferromagnetic metals in our tests, given their measured structures and orders, it had the measured easy direction for 16 and the anisotropy constant within a factor of two for 10, but another order can reverse its sign. r²SCAN has no unique form for spins that can tilt. On 60 random magnets with small cells, in the DFT code but with smearing, older PAW data and coarser k-meshes, the spin–orbit part in its multicollinear form, which we trust less, differed from the projected form's by a median of 21%, and had the other sign for 6. In the projected form, second variation came within 10% of self-consistent runs for 56 of the 58 of those that had both."}, "notes": ["The anisotropy is for 0 K, and includes the dipolar energy. We haven't tested the orbital moments against measurements.", "An element's sites are numbered as they come in the structure.", "The remaining notes are on the crystal's structure and ground state.", "r²SCAN can give a metal moments that are too large, or that the real one lacks, and can choose the wrong order."], "caution": "The crystal's structure or ground state is in some doubt; see the notes after the results.", "structure": {"cell": {"a": 3.803, "c": 11.355}, "sites": [["Mn", "2g", 0, 0, 0.3321], ["Rh", "1c", 0.5, 0.5, 0], ["Rh", "2e", 0, 0.5, 0.5], ["Rh", "2h", 0.5, 0.5, 0.3339], ["Rh", "4i", 0, 0.5, 0.1675], ["Zn", "1a", 0, 0, 0]], "relaxed_in": "r²SCAN", "starting_structure": "a calculated one from the Alexandria database"}, "values": {"anisotropy_constant_MJ_per_m3": -0.75, "anisotropy_energy_meV_per_magnetic_atom": -0.38, "easy_plane_at_right_angles_to": "c", "direction_is_clear_of_the_k_point_error": true, "orbital_moments_μB": {"spins along c": {"Mn": 0.026, "Rh4": -0.004}, "spins along a": {"Mn": 0.025, "Rh4": 0.001}}}, "ground_state": {"method": "r²SCAN", "program": "dft", "energy_above_hull_meV_per_atom": 48, "magnetic_order": "antiferromagnetic"}, "notes_on_the_results": {"notes": ["In the calculated order, spins are opposed in 2/5 of the Mn–Mn pairs at 3.80 Å and in 3/4 at 5.38 Å. The real crystal's pattern can be another.", "Spin–orbit coupling is added to the collinear state by second variation. In r²SCAN the spin moments within atomic spheres are Mn ±3.68; Rh2 ±0.15 and 0.00; Rh4 ±0.09 and 0.00 μB.", "The spins lie in the plane at right angles to c. Along c they cost 0.385 meV per magnetic atom more, so K = −0.75 MJ/m³, to within about 0.13 from the k-points and how they are summed. Within the plane, a is easier than b by 0.070 meV per magnetic atom. The order has less symmetry than the crystal, and this is for the domain whose spins are reversed by the shortest step along b and kept by that along a.", "In meV per magnetic atom, the energy along a less that along c is made of −0.239 from spin–orbit coupling in second variation with smearing, −0.133 from removing the smearing and −0.013 from the dipolar fields between the atoms (without a sample's shape). Half the change in each element's spin–orbit energy is Mn −0.008, Rh −0.209, Zn +0.003. That splits what two elements cause together equally between them, and would add up to the first part if second order were exact. The shares leave out what removing the smearing adds, so they are at best a rough guide to which element causes the anisotropy.", "Orbital moments are means over a site's atoms, projected on orthogonalised (Löwdin) atomic orbitals, in second variation, and positive where parallel to the atom's spin.", "The dipolar part is summed over the spin density of the run without spin–orbit coupling. It leaves out each atom's field on itself, taking an atom to be all the points that lie nearest to it.", "In its projected form, r²SCAN sees the spin density only along the direction that is being tested, so a tilt of the spins away from that direction has no exchange field.", "The finest k-mesh has 1,296 points. The directions' energies are summed on it by tetrahedra, which have no smearing but converge more slowly with the k-mesh. The density, the spin and orbital moments and the elements' shares have a Gaussian smearing of 0.1 eV. The PAW data and the cutoff, of 528 eV, are the defaults of the DFT code.", "The remaining notes are on the crystal's structure and ground state.", "In its magnetic order, a distortion strains the crystal by up to 0.2%, which is averaged out in the structure that is given."]}, "run_times": {"this_property": ["r²SCAN single point (24 atoms, 162 k-points, spin-polarised): 62 s on 16 vCPUs (Intel Xeon).", "NumPy and SciPy, dipolar sum over the spin density: 10 s on 16 vCPUs (Intel Xeon).", "r²SCAN single point with force-theorem magnetic anisotropy, continued from the converged state (24 atoms, 162 k-points, 1,296-point k-mesh for the non-self-consistent bands, spin-polarised): 8.7 min on 16 vCPUs (Intel Xeon).", "Together these used 2.6 vCPU-hours."]}}